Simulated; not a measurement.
{"material": "amorphous SiO₂/largely crystalline HfO₂ with an oxide layer of 50% Ge and 50% Lu, at 10.9×10¹⁴ cations/cm²", "family": "thinner and thicker dipole layers between amorphous silica and largely crystalline hafnia", "design": {"dopant": "Ge", "codopant": "Lu", "share": 50, "cations": 12}, "added_cations_1e14_per_cm2": {"Ge": 5.44, "Lu": 5.44}, "method": "Learned potentials made this structure. NEP89 quenched the two films, and PET-MAD relaxed them, and then, with every mass set to 25 u, melted the middle of the stack at 5000 K, held it at 3200 K for 4.5 ps, cooled it to 1400 K in 9 ps and then to 100 K, and relaxed it. r²SCAN at 500 eV (PAW, Γ point, dipole correction) then relaxed it for up to 12 steps, towards 0.12 eV/Å. Atoms tagged 0 stayed where the potentials put them, and those tagged 2 moved as one body. The undoped stacks' and crystalline oxides' values were calculated beforehand in the DFT code, with the same PAW files. A threshold shift is the vacuum step of a blank, which is the same stack with a layer of HfO₂, less this stack's. The blank's layer has as many cations as this one. What HSE06 adds to the blank is taken from a blank with eight. No cell was tested for whether bonds still join the silica to the hafnia.", "check_against_measurements": "At this dose the method failed its check. With La, Al and Y, mean shifts from the blank were 0.37 V off, where predicting no shift gives 0.29, though the three came out in the measured order. From the stack with no layer, which wasn't the check's zero, they were 0.20 V off. The measured values were interpolated or scaled from other doses, and the other elements and quantities are unchecked at this one. No measured shift was compared for Ge. No measured shift was compared for Lu.", "limits": "There is no silicon channel, gate metal or fixed charge, and the layer was put at the interface by hand. The potentials have no explicit long-range electrostatics. PET-MAD's energies favour large dipoles more than r²SCAN's do, so it probably exaggerates differences between layers. The slab's free faces can set its gap. The melt's height is fixed by an assumed volume for each oxide, which the added thickness mostly repeats.", "note": "This is one small glass. Its step scatters from glass to glass by 0.6 to 1.2 V, depending on the layer, so only the mean of many is a prediction. A state's shares are as the DFT code divides it among the atoms, and another division would give other shares.", "zero_of_the_shifts": "The blank only adds HfO₂ to HfO₂, which should shift nothing, yet its vacuum step lies 0.41 ± 0.05 V from that of the stack with no layer, for an unknown cause. So the zero of these shifts is unsure by about that much, and those from the blank were mostly more negative than the measured ones. This layer's mean shift is negative from the blank and positive from the stack with no layer, so the calculation doesn't show which way it moves a threshold.", "threshold_shift_of_all_cells_V": {"mean": -0.181, "standard_error": 0.082, "cells": 127, "mean_from_the_stack_with_no_layer": 0.219}, "r2SCAN": {"vacuum_step_hafnia_less_silica_eV": -2.307, "slab_gap_eV": 3.605, "highest_filled_state_shares": {"O": 0.92, "Si": 0.03, "Hf": 0.0, "Lu": 0.05, "Ge": 0.0}, "lowest_empty_state_shares": {"O": 0.58, "Si": 0.03, "Hf": 0.13, "Lu": 0.05, "Ge": 0.2}, "threshold_shift_V": 0.283, "largest_force_left_eV_per_angstrom": 0.092, "dopants": {"Ge": {"effective_coordination_number": 4.02, "oxygen_bond_angstrom": 1.771, "share_of_its_oxygens_on_Si": 0.32, "share_of_its_oxygens_on_Hf": 0.36}, "Lu": {"effective_coordination_number": 5.0, "oxygen_bond_angstrom": 2.189, "share_of_its_oxygens_on_Si": 0.5, "share_of_its_oxygens_on_Hf": 0.36}}, "Si_O_Si_bridges": 38, "oxygens_on_one_Si": 20, "O_O_bonds": 0}, "structure_from_the_learned_potentials": {"cell_angstrom": [10.5, 10.5, 30.0], "elements": "O Si Si Si O O O Si O O O O O O O Si O O Si Si O O Si O O Si O O Si O Si O Si O Si O O O Si O O O O O Si Si O O O Si O O O O Si O O Si O O O O O Si O Si O Si Si Si O O O O O Hf O Hf O O Hf Hf Hf Hf Hf O O O Hf O O O O Hf O Hf O O O O O O O O O O O O O Hf O Hf Hf O Hf Hf O O O O Hf Hf O O O Hf O O Hf O Hf Hf Hf O O O Hf O O O O Hf O O Lu O Lu O O O Lu Ge O O O O O O O Ge O O Lu O Ge Ge O O Lu O O O O Ge Ge O Lu", "tags": "111010100110101011000100100011101000011111101111011010101000010100111010111121111111212121222221221212221222122122211111211122211122221122122121111111111111111111111111111111111", "positions_angstrom": [[9.066, 6.928, 12.371], [6.637, 9.554, 10.337], [1.379, 8.328, 11.907], [6.634, 8.382, 7.366], [6.329, 3.218, 10.76], [3.826, 2.789, 8.681], [7.924, 8.918, 11.059], [9.465, 2.589, 8.134], [0.504, 2.255, 7.67], [5.493, 8.586, 15.289], [1.766, 6.186, 9.789], [0.215, 10.23, 7.627], [5.338, 8.958, 11.085], [9.564, 5.928, 5.946], [6.552, 0.648, 10.569], [0.152, 10.073, 5.992], [10.386, 0.278, 15.029], [7.181, 5.697, 11.025], [8.408, 1.641, 5.697], [4.251, 2.934, 7.141], [5.741, 6.997, 7.368], [2.861, 8.656, 11.313], [5.97, 5.375, 7.289], [7.142, 5.053, 6.225], [4.595, 5.216, 10.794], [5.689, 0.572, 5.959], [8.088, 7.968, 6.823], [10.138, 7.206, 8.257], [10.368, 10.459, 13.409], [8.952, 4.311, 12.44], [6.039, 4.754, 10.313], [8.391, 1.663, 7.332], [2.973, 2.293, 10.009], [6.766, 9.087, 8.808], [2.854, 0.858, 6.005], [1.548, 0.157, 5.332], [4.211, 0.313, 5.289], [10.341, 1.256, 12.51], [0.306, 6.802, 9.684], [5.932, 6.004, 14.922], [2.097, 3.407, 10.821], [6.993, 7.93, 13.356], [1.726, 1.191, 9.768], [4.683, 4.481, 6.842], [9.406, 7.542, 16.341], [4.196, 8.782, 12.176], [1.583, 6.968, 12.752], [9.434, 2.418, 9.72], [3.076, 2.492, 6.08], [3.268, 9.526, 17.68], [9.827, 5.603, 10.322], [6.43, 4.784, 8.724], [0.335, 8.158, 10.665], [9.149, 4.119, 7.737], [5.72, 7.413, 14.128], [2.651, 0.53, 7.615], [4.477, 7.418, 13.078], [9.586, 7.378, 6.723], [9.504, 0.503, 5.298], [8.792, 3.213, 5.298], [6.974, 1.133, 5.108], [4.131, 1.675, 10.975], [6.045, 9.573, 6.453], [5.722, 1.841, 11.29], [5.433, 1.809, 6.995], [8.686, 4.574, 6.243], [9.113, 9.433, 13.282], [8.293, 8.328, 12.5], [8.713, 5.614, 11.498], [1.196, 0.878, 8.249], [0.484, 7.648, 16.56], [10.424, 8.464, 5.826], [8.408, 2.523, 21.191], [2.815, 8.43, 18.858], [1.372, 2.593, 21.177], [8.538, 6.622, 19.511], [10.21, 1.181, 23.077], [3.268, 3.954, 20.758], [4.762, 7.706, 21.092], [8.501, 5.086, 20.813], [6.933, 3.577, 17.457], [10.202, 4.001, 20.834], [10.283, 9.296, 20.764], [6.767, 9.284, 20.741], [6.71, 4.96, 24.465], [1.56, 7.84, 21.191], [4.961, 8.912, 24.83], [4.965, 2.63, 21.271], [4.961, 7.544, 23.359], [1.422, 5.154, 20.943], [3.205, 3.709, 22.879], [6.709, 6.428, 23.071], [10.213, 3.709, 22.882], [10.209, 4.958, 24.468], [3.207, 1.18, 23.074], [8.479, 1.139, 19.386], [4.957, 3.662, 24.83], [1.462, 8.908, 24.831], [7.29, 10.069, 18.901], [10.208, 6.428, 23.075], [8.507, 10.381, 21.058], [1.462, 3.662, 24.842], [1.459, 0.851, 24.892], [8.459, 0.855, 24.891], [3.065, 2.792, 19.19], [8.456, 6.106, 24.889], [6.716, 3.707, 22.882], [4.96, 0.853, 24.884], [5.063, 5.032, 20.939], [4.96, 2.294, 23.358], [6.717, 8.957, 22.876], [1.345, 1.512, 19.392], [1.459, 7.543, 23.356], [1.458, 6.105, 24.889], [8.46, 7.545, 23.357], [1.485, 6.655, 19.54], [5.016, 10.266, 20.776], [10.258, 0.175, 19.192], [9.939, 2.941, 14.735], [1.138, 2.581, 17.498], [10.21, 10.205, 24.462], [3.34, 9.291, 20.843], [1.654, 10.416, 20.767], [6.82, 2.438, 19.04], [3.211, 6.429, 23.075], [6.712, 10.208, 24.461], [10.212, 8.958, 22.875], [8.49, 7.836, 21.203], [6.646, 3.673, 20.767], [8.599, 9.05, 16.251], [1.459, 2.296, 23.366], [8.462, 2.298, 23.364], [3.209, 10.205, 24.461], [8.465, 3.663, 24.84], [0.802, 4.687, 16.126], [6.73, 7.664, 19.415], [3.208, 4.957, 24.466], [6.713, 1.179, 23.071], [1.34, 4.527, 13.421], [4.961, 6.105, 24.892], [8.463, 8.912, 24.832], [5.079, 6.4, 19.514], [3.209, 8.957, 22.874], [8.775, 4.171, 17.0], [1.244, 6.48, 14.867], [1.112, 9.51, 12.984], [10.452, 2.952, 11.405], [5.207, 6.791, 17.466], [3.222, 5.637, 19.218], [3.183, 6.059, 15.535], [6.646, 8.616, 17.394], [4.671, 5.685, 16.225], [2.62, 0.468, 18.079], [10.235, 7.792, 19.389], [6.712, 5.012, 18.946], [4.924, 4.036, 16.894], [7.49, 0.458, 14.772], [4.853, 9.654, 17.712], [8.364, 6.994, 17.49], [1.106, 3.422, 14.766], [4.118, 9.955, 13.33], [8.504, 1.352, 17.217], [8.62, 4.498, 14.619], [5.905, 1.846, 12.914], [8.867, 0.306, 15.88], [6.305, 1.694, 14.572], [9.296, 6.512, 15.063], [10.48, 5.266, 18.84], [2.648, 5.388, 11.483], [9.99, 2.795, 19.204], [2.496, 2.488, 15.101], [4.879, 1.035, 15.508], [2.921, 9.38, 16.041], [4.285, 9.892, 15.068], [10.462, 3.915, 17.575], [6.894, 3.174, 15.309], [3.28, 2.374, 17.006]]}, "structure_after_r2SCAN": {"cell_angstrom": [10.5, 10.5, 30.0], "elements": "O Si Si Si O O O Si O O O O O O O Si O O Si Si O O Si O O Si O O Si O Si O Si O Si O O O Si O O O O O Si Si O O O Si O O O O Si O O Si O O O O O Si O Si O Si Si Si O O O O O Hf O Hf O O Hf Hf Hf Hf Hf O O O Hf O O O O Hf O Hf O O O O O O O O O O O O O Hf O Hf Hf O Hf Hf O O O O Hf Hf O O O Hf O O Hf O Hf Hf Hf O O O Hf O O O O Hf O O Lu O Lu O O O Lu Ge O O O O O O O Ge O O Lu O Ge Ge O O Lu O O O O Ge Ge O Lu", "tags": "111010100110101011000100100011101000011111101111011010101000010100111010111121111111212121222221221212221222122122211111211122211122221122122121111111111111111111111111111111111", "positions_angstrom": [[9.184, 6.805, 12.269], [6.746, 9.52, 10.333], [1.492, 8.256, 11.831], [6.634, 8.382, 7.366], [6.32, 3.171, 10.747], [3.826, 2.789, 8.681], [8.051, 8.884, 11.021], [9.465, 2.589, 8.134], [0.504, 2.255, 7.67], [5.6, 8.328, 15.178], [1.829, 6.118, 9.709], [0.215, 10.23, 7.627], [5.473, 8.881, 11.073], [9.564, 5.928, 5.946], [6.658, 0.61, 10.56], [0.152, 10.073, 5.992], [10.473, 0.144, 14.952], [7.247, 5.626, 11.0], [8.408, 1.641, 5.697], [4.251, 2.934, 7.141], [5.741, 6.997, 7.368], [2.982, 8.496, 11.209], [5.97, 5.375, 7.289], [7.142, 5.053, 6.225], [4.652, 5.206, 10.788], [5.689, 0.572, 5.959], [8.088, 7.968, 6.823], [10.138, 7.206, 8.257], [10.486, 10.336, 13.325], [9.021, 4.192, 12.329], [6.077, 4.714, 10.304], [8.391, 1.663, 7.332], [3.013, 2.222, 9.986], [6.766, 9.087, 8.808], [2.854, 0.858, 6.005], [1.548, 0.157, 5.332], [4.211, 0.313, 5.289], [10.355, 1.121, 12.426], [0.368, 6.737, 9.624], [6.078, 5.757, 14.724], [2.19, 3.343, 10.828], [7.125, 7.788, 13.267], [1.72, 1.168, 9.771], [4.683, 4.481, 6.842], [9.51, 7.324, 16.222], [4.303, 8.625, 12.095], [1.666, 6.912, 12.71], [9.426, 2.388, 9.714], [3.076, 2.492, 6.08], [3.308, 9.2, 17.501], [9.904, 5.511, 10.228], [6.43, 4.784, 8.724], [0.419, 8.079, 10.625], [9.149, 4.119, 7.737], [5.853, 7.2, 13.979], [2.651, 0.53, 7.615], [4.598, 7.239, 12.956], [9.586, 7.378, 6.723], [9.504, 0.503, 5.298], [8.792, 3.213, 5.298], [6.974, 1.133, 5.108], [4.174, 1.531, 10.886], [6.045, 9.573, 6.453], [5.748, 1.762, 11.225], [5.433, 1.809, 6.995], [8.686, 4.574, 6.243], [9.297, 9.228, 13.254], [8.426, 8.203, 12.418], [8.796, 5.504, 11.4], [1.196, 0.878, 8.249], [0.582, 7.417, 16.499], [10.424, 8.464, 5.826], [8.47, 2.18, 21.003], [2.859, 8.102, 18.67], [1.421, 2.251, 20.972], [8.578, 6.278, 19.327], [10.265, 0.836, 22.871], [3.328, 3.633, 20.551], [4.814, 7.371, 20.894], [8.567, 4.746, 20.639], [7.048, 3.225, 17.284], [10.273, 3.674, 20.634], [10.343, 8.969, 20.564], [6.815, 8.948, 20.554], [6.765, 4.615, 24.26], [1.623, 7.509, 20.998], [5.017, 8.567, 24.624], [5.017, 2.301, 21.068], [5.017, 7.199, 23.154], [1.484, 4.831, 20.763], [3.261, 3.365, 22.674], [6.765, 6.083, 22.865], [10.269, 3.364, 22.677], [10.265, 4.614, 24.263], [3.263, 0.835, 22.869], [8.522, 0.819, 19.231], [5.012, 3.318, 24.624], [1.518, 8.564, 24.626], [7.327, 9.764, 18.735], [10.264, 6.083, 22.87], [8.565, 10.039, 20.884], [1.517, 3.317, 24.636], [1.514, 0.506, 24.686], [8.515, 0.51, 24.685], [3.101, 2.495, 18.978], [8.512, 5.762, 24.683], [6.772, 3.362, 22.677], [5.016, 0.508, 24.678], [5.13, 4.704, 20.736], [5.016, 1.949, 23.153], [6.773, 8.612, 22.671], [1.39, 1.182, 19.175], [1.515, 7.198, 23.151], [1.514, 5.76, 24.684], [8.516, 7.201, 23.152], [1.543, 6.327, 19.341], [5.067, 9.933, 20.61], [10.295, -0.149, 18.994], [10.015, 2.803, 14.603], [1.175, 2.241, 17.286], [10.265, 9.861, 24.257], [3.395, 8.96, 20.646], [1.709, 10.084, 20.555], [6.873, 2.118, 18.886], [3.267, 6.084, 22.869], [6.768, 9.864, 24.256], [10.267, 8.613, 22.67], [8.533, 7.492, 21.016], [6.704, 3.35, 20.569], [8.697, 8.827, 16.122], [1.514, 1.951, 23.16], [8.517, 1.953, 23.158], [3.264, 9.86, 24.256], [8.52, 3.318, 24.635], [0.958, 4.458, 16.053], [6.782, 7.34, 19.235], [3.264, 4.613, 24.261], [6.769, 0.835, 22.866], [1.379, 4.429, 13.326], [5.017, 5.76, 24.686], [8.519, 8.567, 24.627], [5.145, 6.064, 19.306], [3.264, 8.612, 22.669], [8.85, 3.918, 16.851], [1.351, 6.282, 14.767], [1.285, 9.485, 12.865], [10.549, 2.84, 11.356], [5.296, 6.474, 17.271], [3.282, 5.312, 19.035], [3.318, 5.755, 15.307], [6.722, 8.32, 17.228], [4.801, 5.377, 16.005], [2.673, 0.15, 17.879], [10.282, 7.454, 19.229], [6.803, 4.7, 18.76], [5.028, 3.74, 16.71], [7.543, 0.213, 14.585], [4.892, 9.327, 17.539], [8.441, 6.738, 17.322], [1.188, 3.256, 14.622], [4.201, 9.77, 13.265], [8.471, 1.124, 17.049], [8.656, 4.329, 14.472], [5.856, 1.734, 12.851], [8.911, 0.078, 15.718], [6.352, 1.457, 14.451], [9.436, 6.308, 14.937], [10.541, 4.938, 18.683], [2.701, 5.335, 11.427], [10.042, 2.469, 19.012], [2.581, 2.306, 14.894], [4.96, 0.782, 15.441], [2.98, 9.04, 15.864], [4.382, 9.626, 14.986], [10.538, 3.613, 17.389], [6.986, 2.921, 15.166], [3.345, 2.085, 16.801]]}, "run_times": ["melt and quench of 2 cells with the learned potential PET-MAD, 64 runs (177 atoms): 4,263 to 6,006 s each on 4 vCPUs (AMD EPYC).", "r²SCAN relaxation, 127 runs (177 atoms): 154 to 1,325 s each on 16 vCPUs (AMD EPYC, Intel Xeon).", "HSE06 single point, 4 runs (177 atoms): 616 to 988 s each on 16 vCPUs (AMD EPYC, Intel Xeon).", "r²SCAN relaxation (177 atoms): 655 s on 16 vCPUs (Intel Xeon)."]}